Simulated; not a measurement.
{"formula": "Ni2PdGe2", "space_group": "Immm", "property": "plasma frequency and Fermi velocity", "method": {"name": "r²SCAN", "program": "The DFT code and BoltzTraP2 26.3.1", "known_error": "In our tests on 28 metals, its plasma frequencies missed the measured ones by 13% in the median and were mostly too high, most of all in the magnets Fe and FeSn, at 1.7 and 2.6 times the measured."}, "notes": ["BoltzTraP2 interpolated the bands from 507 irreducible k-points. The sums over the Fermi surface are at 300 K, without spin–orbit coupling. The plasma frequency is Drude's, unscreened. All electrons are taken to have one mean free path λ, which isn't calculated. Correlations that make electrons heavier are left out."], "structure": {"cell": {"a": 2.805, "b": 3.686, "c": 13.058}, "sites": [["Ni", "4i", 0, 0, 0.1902], ["Pd", "2b", 0, 0.5, 0.5], ["Ge", "4i", 0, 0, 0.3704]], "relaxed_in": "r²SCAN", "starting_structure": "a calculated one from the Alexandria database"}, "values": {"plasma_frequency_eV": 5.41, "rms_fermi_velocity_1e5_m_per_s": 6.01, "resistivity_times_mean_free_path_1e-16_ohm_m2": 11.3, "lowest_plasma_frequency_eV": 4.45, "highest_plasma_frequency_eV": 6.64, "resistivity_times_mean_free_path_along_best_axis_1e-16_ohm_m2": 8.77, "resistivity_times_mean_free_path_along_worst_axis_1e-16_ohm_m2": 15.4}, "ground_state": {"method": "r²SCAN", "program": "dft", "energy_above_hull_meV_per_atom": 107, "magnetic_order": "none"}, "notes_on_the_results": {"notes": ["The plasma frequency is 6.64 eV along b, 4.89 along a and 4.45 along c, with a root mean square of 5.41. On their own k-mesh, these sums have 0.42 states per eV and atom at the Fermi level.", "The resistivity times λ is 8.77 × 10⁻¹⁶ Ω m² along b, 11.6 along a and 15.4 along c, with a harmonic mean of 11.3."]}, "run_times": {"this_property": ["r²SCAN single point with band energies, 3 runs (5 atoms, 640 k-points): from 11 s (bands at 197 k-points) to 17 s (bands at 507 k-points) on 4 vCPUs (Intel Xeon), summing to 41 s.", "BoltzTraP2, band interpolation and Boltzmann transport, 2 runs (5 atoms, 3 bands): 8 s (197 irreducible k-points) and 11 s (507 irreducible k-points) on 4 vCPUs (AMD EPYC).", "Together these used 4.0 vCPU-minutes."]}}